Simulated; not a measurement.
{"formula": "HgAs2S4", "space_group": "C2/m", "property": "refractive index and optical absorption", "method": {"name": "r²SCAN+rVV10 by independent particles, moved to HSE06's gap, without excitons, local fields, phonons or spin–orbit coupling", "program": "dft", "known_error": "In our tests on 54 crystals with direct gaps over 1.2 eV, it missed the refractive index measured below the gap by 3% on average, while Abbe numbers were about a quarter too high, and absorption near the edge was often only half the measured."}, "notes": ["Local fields would lower the index and the absorption most for light polarised perpendicular to its layers. In our tests on four layered semiconductors, that index less the one within the layers was 0.2 to 0.6 too high, so a large birefringence may be half the real one, and a small one many times too small or of the wrong sign. If p, d or f levels of Hg form a band edge, spin–orbit coupling mixes them, which can brighten a weak or forbidden transition, though not one that parity forbids, and can shrink the spread between polarisations.", "The onsets share the error of HSE06's gap. In our tests on 150 semiconductors to which it gave 1 to 4 eV, HSE06 missed the measured gap by 0.3 eV on average, and was up to about 1 eV too narrow in ionic ones.", "Coordinates of k are in the reciprocal axes of the conventional cell.", "The remaining notes are on the crystal's structure and ground state.", "The gap in r²SCAN+rVV10 is typically 20 to 30% too narrow, by our tests."], "caution": "Some of these results are doubtful; see the notes after them.", "structure": {"cell": {"a": 14.369, "b": 3.712, "c": 13.481, "beta": 118.66}, "sites": [["Hg", "2a", 0, 0, 0], ["Hg", "2c", 0, 0, 0.5], ["As", "4i", 0.2374, 0, 0.3805], ["As", "4i", 0.3468, 0, 0.1217], ["S", "4i", 0.0149, 0, 0.8322], ["S", "4i", 0.1657, 0, 0.6658], ["S", "4i", 0.3018, 0, 0.9361], ["S", "4i", 0.3609, 0, 0.5658]], "relaxed_in": "r²SCAN+rVV10", "starting_structure": "a guess, made by putting other elements into another crystal's structure, and relaxing or resizing it with learned potentials"}, "values": {"refractive_index_at_long_wavelengths": 3.27, "electronic_permittivity": 10.7, "refractive_index_at_589_nm": 3.85, "refractive_index_at_589_nm_by_polarisation": {"perpendicular to the ab plane": 3.36, "along a": 3.84, "along b": 4.28}, "birefringence_at_long_wavelengths": 0.544, "birefringence_at_589_nm": 0.914, "abbe_number": null, "onset_of_direct_absorption_at_1_per_μm_eV": 2.36, "onset_above_band_gap_eV": 0.38, "onset_of_direct_absorption_at_10_per_μm_eV": 2.5, "direct_absorption_at_589_nm_per_μm": 0.018, "efficiency_of_an_ideal_solar_cell_0.5_μm_thick_by_direct_absorption_percent": 12.8}, "ground_state": {"method": "r²SCAN+rVV10", "program": "dft", "energy_above_hull_meV_per_atom": 59, "magnetic_order": "none"}, "notes_on_the_results": {"notes": ["Every transition is moved up by 0.53 eV, which makes the least direct gap 1.98 eV, as in HSE06. That is also its band gap.", "The transition across r²SCAN+rVV10's least direct gap, at the zone-boundary point k = (1, 0, 0), is forbidden or nearly so: its Kane energy 2|p|²/m is under 0.01 eV. The first transition at that point whose mean Kane energy is 1 eV or more lies 0.73 eV higher.", "Direct absorption that is under 1 per μm, but can still matter in a thick piece, begins at the least direct gap of 1.98 eV.", "Some polarisation reaches 1 per μm at 2.35 eV, and at 2.44 eV all of them do, a spread of 0.08 eV. The first polarisation lies along b and the last at 49° from c, 90° apart.", "Up to 9 eV, the mean ε₂, smoothed by 0.1 eV, has a peak of 23 at 4.1 eV.", "Light of 589 nm lies above the direct gap, so the index there is the real part of a complex one, which we haven't tested and which can change fast with the wavelength. The mean index rises by 0.7677 from 656 to 486 nm, for an Abbe number of 3.7, which doesn't count, since the crystal absorbs at or near those wavelengths.", "Sunlight (AM1.5G) offers 15.0 mA/cm² above the band gap of 1.98 eV, of which a film 500 nm thick on a mirror, with no reflection at its front, absorbs 8.4. With only the radiative loss of a perfect absorber with that gap, a film's efficiency would be 12.8%."]}, "run_times": {"this_property": ["HSE06 single point with band energies (14 atoms, 54 k-points, bands at 7 k-points): 68 s on 16 vCPUs (Intel Xeon).", "r²SCAN+rVV10 single point with independent-particle optics (14 atoms, 54 k-points, 134 bands, k·p interpolation between the k-points): 1.9 min on 4 vCPUs (Intel Xeon).", "r²SCAN+rVV10 single point with independent-particle optics (14 atoms, 54 k-points, 1 k-point for the optics, 21 empty bands): 69 s on 4 vCPUs (Intel Xeon).", "Together these used 30 vCPU-minutes."]}}